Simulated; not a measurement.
{"formula": "Ta5W2", "space_group": "R-3m", "property": "orbital make-up of the electronic states", "method": {"name": "r²SCAN, with Löwdin's projections of the states", "program": "our DFT code", "known_error": "In our tests on 61 crystals, our DFT code and VASP agreed within 0.05 eV on a centre and 1 point on a share nine times in ten, but another choice of orbitals often changes a share by 10 to 60% of itself, and typically moves a centre by 0.1 eV, or by 0.3 for an early metal's d and 0.7 for a metal's p."}, "notes": ["Our DFT code projects the states on free atoms' orbitals, made orthogonal by Löwdin's method, and our own script averages over energy, so counts and shares are approximate.", "A shell's centre is the mean energy of the middle 80% of its filled states, over all its element's atoms, and its marks are the means around their 10% and 90% points. Its count includes its share of the bonds, so a formally empty shell has one too.", "Energies are from the Fermi level, and states are counted down to −17 eV. A shell may have gaps between its marks, so its centre is a mean and needn't be a level. Weight in a distant band can pull a mark far out, and the centre too.", "Densities of states are of both spins, and are converged to about 5%, except beside narrow peaks and in dips. Those at the Fermi level are averaged over about 0.1 eV, so beside a steep edge they take in its tail.", "The rest of the states lies in shells that aren't named, such as most elements' outer s, or in no orbital, as between the atoms. Most metals' empty p shells aren't projected on, so their neighbours' counts and shares take in part of that weight.", "These states are calculated without spin–orbit coupling, which would split Ta 5d and W 5d."], "values": {"filled_shells": {"Ta 5d": {"electrons_per_atom": 4.0, "centre_eV": -1.95, "lower_mark_eV": -4.1, "upper_mark_eV": -0.4}, "W 5d": {"electrons_per_atom": 5.0, "centre_eV": -1.97, "lower_mark_eV": -4.0, "upper_mark_eV": -0.5}}, "states_at_the_fermi_level_per_eV_per_atom": 0.94, "mean_states_per_eV_per_atom_in_ranges_from_the_fermi_level": {"−1.5 to 0 eV": 1.31, "−0.3 to 0 eV": 0.97, "0 to 0.3 eV": 0.8, "0 to 1.5 eV": 0.46}, "shares_at_the_fermi_level_percent": {"Ta 5d": 66, "W 5d": 19, "the rest": 16}, "states_at_the_fermi_level_per_eV_per_atom_of_its_element": {"Ta 5d": 0.86, "W 5d": 0.62}}, "structure": {"cell": {"a": 4.627, "c": 19.628}, "sites": [["Ta", "3a", 0, 0, 0], ["Ta", "6c", 0, 0, 0.1464], ["Ta", "6c", 0, 0, 0.4256], ["W", "6c", 0, 0, 0.2849]], "relaxed_in": "r²SCAN", "starting_structure": "a calculated one from the Alexandria database"}, "ground_state": {"method": "r²SCAN", "program": "our DFT code", "energy_above_hull_meV_per_atom": 5, "magnetic_order": "none"}, "notes_on_the_results": {"notes": ["Within 1.5 eV of the Fermi level the density of states, per eV and atom and averaged over about 0.1 eV, is highest (1.70) at −0.70 eV. It stays above half of that from −2.12 to +0.08 eV. Within 1.5 eV of the Fermi level it is lowest (0.28) at +1.35 eV."]}, "run_times": {"this_property": ["Our DFT code, r²SCAN single point with density of states (7 atoms, 9×9×9 k-mesh, 17×17×17 k-mesh for the density of states): 16 s on 16 vCPUs (AMD EPYC)."]}}